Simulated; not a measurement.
{"formula": "HfTa14Nb", "space_group": "Cmmm", "property": "orbital make-up of the electronic states", "method": {"name": "r²SCAN, with Löwdin's projections of the states", "program": "our DFT code", "known_error": "In our tests on 61 crystals, our DFT code and VASP agreed within 0.05 eV on a centre and 1 point on a share nine times in ten, but another choice of orbitals often changes a share by 10 to 60% of itself, and typically moves a centre by 0.1 eV, or by 0.3 for an early metal's d and 0.7 for a metal's p."}, "notes": ["Our DFT code projects the states on free atoms' orbitals, made orthogonal by Löwdin's method, and our own script averages over energy, so counts and shares are approximate.", "A shell's centre is the mean energy of the middle 80% of its filled states, over all its element's atoms, and its marks are the means around their 10% and 90% points. Its count includes its share of the bonds, so a formally empty shell has one too.", "Energies are from the Fermi level, and states are counted down to −17 eV. A shell may have gaps between its marks, so its centre is a mean and needn't be a level. Weight in a distant band can pull a mark far out, and the centre too.", "Densities of states are of both spins, and are converged to about 5%, except beside narrow peaks and in dips. Those at the Fermi level are averaged over about 0.1 eV, so beside a steep edge they take in its tail.", "The rest of the states lies in shells that aren't named, such as most elements' outer s, or in no orbital, as between the atoms. Most metals' empty p shells aren't projected on, so their neighbours' counts and shares take in part of that weight.", "These states are calculated without spin–orbit coupling, which would split Hf 5d and Ta 5d."], "structure": {"cell": {"a": 6.637, "b": 9.391, "c": 9.365}, "sites": [["Hf", "2a", 0, 0, 0], ["Ta", "2c", 0.5, 0, 0.5], ["Ta", "2d", 0, 0, 0.5], ["Ta", "4e", 0.25, 0.25, 0], ["Ta", "4f", 0.25, 0.25, 0.5], ["Ta", "8n", 0, 0.2458, 0.2507], ["Ta", "8o", 0.257, 0, 0.2542], ["Nb", "2b", 0.5, 0, 0]], "relaxed_in": "r²SCAN", "starting_structure": "a calculated one from the Alexandria database"}, "values": {"filled_shells": {"Hf 5d": {"electrons_per_atom": 3.1, "centre_eV": -1.76, "lower_mark_eV": -3.8, "upper_mark_eV": -0.3}, "Ta 5d": {"electrons_per_atom": 4.0, "centre_eV": -1.69, "lower_mark_eV": -3.7, "upper_mark_eV": -0.3}, "Nb 4d": {"electrons_per_atom": 4.4, "centre_eV": -1.63, "lower_mark_eV": -3.7, "upper_mark_eV": -0.3}}, "states_at_the_fermi_level_per_eV_per_atom": 1.3, "mean_states_per_eV_per_atom_in_ranges_from_the_fermi_level": {"−1.5 to 0 eV": 1.56, "−0.3 to 0 eV": 1.56, "0 to 0.3 eV": 1.09, "0 to 1.5 eV": 0.63}, "shares_at_the_fermi_level_percent": {"Ta 5d": 74, "Hf 5d": 5, "Nb 4d": 5, "the rest": 16}, "states_at_the_fermi_level_per_eV_per_atom_of_its_element": {"Hf 5d": 1.11, "Ta 5d": 1.1, "Nb 4d": 0.97}}, "ground_state": {"method": "r²SCAN", "program": "our DFT code", "energy_above_hull_meV_per_atom": 39, "magnetic_order": "none"}, "notes_on_the_results": {"notes": ["Within 1.5 eV of the Fermi level the density of states, per eV and atom and averaged over about 0.1 eV, is highest (1.99) at −1.45 eV. It stays above half of that from −1.68 to +0.23 eV, which reaches beyond those 1.5 eV. Within 1.5 eV of the Fermi level it is lowest (0.25) at +1.40 eV."]}, "run_times": {"this_property": ["Our DFT code, r²SCAN single point with density of states (16 atoms, 196 k-points, 1,008-point k-mesh for the density of states): 45 s on 16 vCPUs (AMD EPYC)."]}}